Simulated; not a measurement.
{"formula": "Ca6PtBi2", "space_group": "P-62m", "property": "magnetic ground state among collinear orders", "method": {"name": "r²SCAN+rVV10", "program": "dft", "known_error": "On metals with no moment on V to Ni or in an f shell in our tests, it told rightly whether a magnet has a net moment or is an antiferromagnet in 4 of 7, gave moments to 7 of 18 that have no magnetic order, and made weak magnets' moments several times too large. Its competing phases and elements may have used any of our builds. Put on one zero, their energies agreed within 0.13 meV per atom in nine of ten, but about one magnetic run in fifty ended in another state."}, "notes": ["The moments are spins alone, and a site's is that within a sphere whose radius is about 0.4 of its atom's shortest bond.", "A label such as Ca1 counts that element's sites, in the structure's order.", "The values with spin–orbit coupling rest on a further run, with no atom moved and the spins started along c. All the others leave it out."], "caution": "Some of these results are doubtful; see the notes after them.", "structure": {"cell": {"a": 8.337, "c": 4.509}, "sites": [["Ca", "3f", 0.4003, 0, 0], ["Ca", "3g", 0.7592, 0, 0.5], ["Pt", "1a", 0, 0, 0], ["Bi", "2d", "1/3", "2/3", 0.5]], "relaxed_in": "r²SCAN+rVV10", "starting_structure": "a calculated one from the Alexandria database"}, "values": {"magnetic_order": "ferromagnetic", "kind_of_order_is_decided_in_this_method": false, "net_moment_μB_per_formula_unit": 0.76, "magnetisation_T": 0.033, "site_moments_μB": {"Ca1": 0.05}, "spin_polarisation_at_fermi_level_percent": -70, "with_spin_orbit": {"net_spin_moment_μB_per_formula_unit": 0.59}, "without_it_on_the_same_k_points": {"net_spin_moment_μB_per_formula_unit": 0.74}, "list_of_orders": [{"order": "parallel spins", "energy_meV_per_magnetic_atom": 0}, {"order": "no moments", "energy_meV_per_magnetic_atom": 23}]}, "ground_state": {"method": "r²SCAN+rVV10", "program": "dft", "energy_above_hull_meV_per_atom": 50}, "notes_on_the_results": {"notes": ["By their coarse meshes of k-points, the list's energies can be several meV off.", "The polarisation is averaged over about 0.1 eV, and is negative since it favours the minority spin.", "The magnetic order is undecided, since a rougher run with opposed spins, which are slight within the atomic spheres, ended near or below parallel spins and wasn't followed up. The values are for the lowest of the other states. DFT often gives a metal weak moments that the real one lacks, so this one's may not be real.", "No state is clearly lower than this one, of those found from seven collinear starts. The list's distances and energies, per Pt, are from rougher runs with fewer k-points, on the structure relaxed from parallel spins. With the full k-points, and relaxed only where that promised a gain, the best other state lies 23 meV per Pt higher. Most of the moment lies outside the spheres of the atoms that count as magnetic, so these energies aren't couplings between those atoms' spins. One rougher run, whose opposed spins are slight within the atomic spheres, ended 0.2 meV per Pt above parallel spins, and isn't counted among the other states. So parallel spins may lead by less or not at all."]}}